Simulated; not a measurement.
{"formula": "Al10Ge2O19", "space_group": "Cmc2_1", "property": "vacancy", "of": {"defect": "Ge vacancy", "charge": 0}, "method": {"name": "r²SCAN supercell, relaxed in a fixed cell", "program": "dft", "known_error": "In 25 pure metals the vacancy's energy was 0.3 eV from the measured one on average and up to 1.1 eV off, and five vacancies other than O's in compounds with a gap were 0.2 to 1.1 eV too low; no alloy or metallic compound was checked, and of magnetic compounds only two oxides, whose O vacancies were 0.3 and 0.9 eV too high."}, "notes": ["Only the neutral defect was calculated, though in a crystal with a gap a charged one may cost less.", "An element's sites are numbered in the order in which the structure lists them.", "The remaining notes are on the crystal's structure and ground state.", "The gap in r²SCAN is typically 20 to 30% too narrow, by our tests."], "caution": "Some of these results are doubtful; see the notes after them.", "structure": {"cell": {"a": 5.866, "b": 30.504, "c": 7.754}, "sites": [["Al", "4a", 0, 0.0236, 0], ["Al", "4a", 0, 0.0986, 0.3449], ["Al", "4a", 0, 0.2767, 0.0299], ["Al", "4a", 0, 0.3557, 0.3635], ["Al", "4a", 0, 0.4016, 0.8438], ["Al", "4a", 0, 0.4716, 0.5138], ["Al", "8b", 0.2431, 0.4411, 0.1712], ["Al", "8b", 0.2472, 0.3147, 0.6992], ["Ge", "4a", 0, 0.118, 0.9658], ["Ge", "4a", 0, 0.2552, 0.3871], ["O", "4a", 0, 0.0257, 0.6053], ["O", "4a", 0, 0.0758, 0.1267], ["O", "4a", 0, 0.0982, 0.7579], ["O", "4a", 0, 0.1535, 0.2719], ["O", "4a", 0, 0.2254, 0.139], ["O", "4a", 0, 0.282, 0.5899], ["O", "4a", 0, 0.3033, 0.2409], ["O", "4a", 0, 0.3428, 0.8011], ["O", "4a", 0, 0.4022, 0.2446], ["O", "4a", 0, 0.4275, 0.6506], ["O", "4a", 0, 0.4753, 0.0988], ["O", "8b", 0.2447, 0.1524, 0.9885], ["O", "8b", 0.2468, 0.0893, 0.4586], ["O", "8b", 0.2463, 0.2764, 0.8996], ["O", "8b", 0.249, 0.468, 0.3876]], "relaxed_in": "r²SCAN", "starting_structure": "a calculated one from the Materials Project"}, "values": {"formation_energy_with_its_atom_put_in_its_element_eV": null, "element_as": null, "change_of_net_moment_muB": null}, "ground_state": {"method": "r²SCAN", "program": "dft", "energy_above_hull_meV_per_atom": 67, "magnetic_order": "none"}, "notes_on_the_results": {"notes": ["Those differ slightly, which adds to the error of any difference between the runs, and can by itself fail a check.", "Its energy isn't settled. The electrons or holes that it frees crowd the bands of so small a supercell, which can make its energy far too high. In a supercell of 124 atoms that repeats every 9.7 Å, the calculation gave 8.77 eV for the vacancy on Ge2, against Ge (space group Fd-3m). That is after 2.20 eV was taken off, by an estimate, for electrons or holes that crowd the bands. A lone vacancy's energy in this crystal may be very different, so nothing here counts as a value. A learned potential (PET-OMat) gave DFT its first guess. Ten further starting structures for DFT, on one of the sites, had a new bond or two between the vacancy's anions, or one anion moved into the empty site. Those gave no clearly lower form."]}, "run_times": {"this_property": ["The learned potential PET-OMat, relaxations of a supercell with a vacancy (123 atoms, 2 defect positions): 4.6 min on 16 vCPUs (AMD EPYC).", "r²SCAN relaxation in a fixed cell, 23 runs (9 k-points): from 66 s (124 atoms, 6 steps) to 13 min (123 atoms, spin-polarised, 15 steps) on 16 vCPUs (Intel Xeon), summing to 88 min.", "r²SCAN single point, 40 runs: from 20 s (62 atoms, 18 k-points) to 5.1 min (123 atoms, 9 k-points, spin-polarised) on 16 vCPUs (Intel Xeon), summing to 84 min.", "r²SCAN single point, 2 runs (123 atoms, 9 k-points, spin-polarised): 4.9 to 5.8 min each on 16 vCPUs (Intel Xeon).", "Together these used 50 vCPU-hours.", "Its runs, timed or not, include those on the perfect crystal, but not any shared ones behind its element's energy."]}}